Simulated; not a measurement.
{"formula": "Sc4Se3S2", "space_group": "C2/m", "property": "electron–phonon coupling and superconductivity", "method": {"name": "Harmonic phonons and their coupling to the electrons by linear response in r²SCAN, without spin–orbit coupling, and then the isotropic Eliashberg equations, with an assumed μ* of 0.13, the conventional value (arXiv:cond-mat/9604124), which we take at the phonons' root mean square energy", "program": "dft", "known_error": "In our tests on 39 superconductors it gave 0.3 to 5.5 times the measured transition temperature, and typically 1.3 times, on 20 its λ was typically 1.5 times the value inferred from experiment, and a few metals that hardly superconduct, or don't, got transitions of up to 12 K."}, "notes": ["The mesh of phonons stands for a supercell 11 Å wide. The electrons' smearing of 0.4 eV, with which the phonons were calculated, can hide a weak charge-density wave. For the sums over the Fermi surface, the phonons and their coupling were interpolated onto a much denser mesh.", "A transition temperature of zero means that none was found down to 0.1 K.", "Our own script gets the gap at 0 K, which is Δ and not 2Δ, from the isotropic transition by Mitrović's fit, the coherence length from that gap, and the penetration depth from λ and the plasma energy, as means over directions for a crystal without defects."], "caution": "Some of these results are doubtful; see the notes after them.", "values": {"electron_phonon_coupling_lambda": 0.39, "lambda_by_the_element_that_moves": {"Sc": 0.18, "Se": 0.14, "S": 0.07}, "three_lowest_branches_share_of_lambda_percent": 13, "most_strongly_coupled_share_of_the_zone_that_gives_half_of_lambda_percent": 42, "superconducting_temperature_K": 0.27, "superconducting_temperature_at_other_mu_star_K": {"0.10": 0.69, "0.16": 0}, "superconducting_temperature_anisotropic_K": 0.38, "superconducting_temperature_by_mcmillans_formula_K": 0.31, "superconducting_temperature_by_allen_and_dynes_formula_K": 0.31, "superconducting_gap_meV": 0.041, "london_penetration_depth_nm": 73, "coherence_length_nm": 1600, "sommerfeld_coefficient_with_phonon_enhancement_mJ_per_K2_per_mol_of_formula_units": 12, "states_of_both_spins_at_fermi_level_per_eV_per_atom": 0.41, "plasma_energy_eV": 3.2, "root_mean_square_fermi_speed_1e6_m_per_s": 0.45, "coupling_weighted_logarithmic_mean_phonon_energy_meV": 19, "coupling_weighted_root_mean_square_phonon_energy_meV": 22, "lambda_times_mean_square_phonon_energy_meV2": 190, "phonon_energy_below_which_half_of_lambda_lies_meV": 19, "highest_phonon_energy_meV": 42}, "structure": {"cell": {"a": 12.704, "b": 3.807, "c": 9.387, "beta": 121.43}, "sites": [["Sc", "4i", 0.2068, 0, 0.3174], ["Sc", "4i", 0.4061, 0, 0.1097], ["Se", "2a", 0, 0, 0], ["Se", "4i", 0.196, 0, 0.7941], ["S", "4i", 0.3929, 0, 0.6085]], "relaxed_in": "r²SCAN", "starting_structure": "a calculated one from the Alexandria database"}, "ground_state": {"method": "r²SCAN", "program": "dft", "energy_above_hull_meV_per_atom": 37, "magnetic_order": "none"}, "notes_on_the_results": {"notes": ["The anisotropic transition temperature is from equations that let the gap vary over the Fermi surface, and follow the density of states away from the Fermi level. At a quarter of that temperature, the middle 90% of the states at the Fermi level have gaps of 0.020 to 0.070 meV, a spread of 104% of their mean. With a transition under 1 K, that spread is unsure, and isn't among the values.", "With an eighth of the points on the mesh for the Fermi surface, λ comes out 2% lower, and the transition within 0.1 K. The full mesh's density of states is within 3% of the converged one. The phonons' own mesh wasn't refined. The phonons were calculated directly at none of the wavevectors that would double the primitive cell, so an instability there could be missed.", "A run warned that the anisotropic equations gave gaps of both signs. An assumed μ* can then stand for too little repulsion, so their transition temperature may be too high."]}, "run_times": {"this_property": ["r²SCAN single point, 2 runs (9 atoms): 5 s (48 k-points) and 39 s (480 k-points) on 4 vCPUs.", "r²SCAN relaxation (9 atoms, 200 k-points, 2 steps): 42 s on 4 vCPUs (Intel Xeon Platinum 8259CL).", "r²SCAN DFPT electron–phonon coupling with its ground state, Boltzmann resistivity and Eliashberg equations (9 atoms, 243 k-points, 9-point q-mesh, 4,608-point fine k- and q-mesh): 68 min on 60 vCPUs (Intel Xeon).", "Together these used 69 vCPU-hours."]}}